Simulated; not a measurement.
{"formula": "La6PdSb2", "space_group": "P-62m", "property": "Bader charges", "method": {"name": "r²SCAN+rVV10, with Bader's analysis of the density", "program": "our DFT code", "known_error": "In our tests on over 100 crystals, our DFT code's and VASP's mean charges of an element differed by 0.01 e in the median, and by about 0.3 e at most, in perchlorates, where our DFT code's match a calculation with all the electrons."}, "notes": ["Sites are numbered by element in the order of the structure's list, and are given only where an element's atoms differ by 0.05 e or more.", "A Bader charge is not an oxidation state: in a salt it's usually smaller, and in an alloy it also counts how the atoms share the space.", "Our own script averages the atoms' charges, and gives any maximum of the density on a bond between two like atoms of a non-metal or metalloid to those atoms.", "Electrons between the atoms, as in an electride, count as an atom's unless the density has a maximum there.", "The values leave out spin–orbit coupling.", "The remaining notes are on the crystal's structure and ground state.", "r²SCAN+rVV10 can give a metal moments that are too large, or that the real one lacks, and can choose the wrong order."], "caution": "The crystal's structure or ground state is in some doubt; see the notes after the results.", "structure": {"cell": {"a": 8.769, "c": 4.238}, "sites": [["La", "3f", 0.4147, 0, 0], ["La", "3g", 0.7544, 0, 0.5], ["Pd", "1a", 0, 0, 0], ["Sb", "2d", "1/3", "2/3", 0.5]], "relaxed_in": "r²SCAN+rVV10", "starting_structure": "a calculated one from the Alexandria database"}, "values": {"mean_charges_e": {"La": 0.92, "Pd": -1.93, "Sb": -1.8}, "charges_of_unlike_sites_e": {"La1": 0.96, "La2": 0.88}, "mean_basin_volumes_Å3": {"La": 28.5, "Pd": 31.7, "Sb": 39.9}}, "ground_state": {"method": "r²SCAN+rVV10", "program": "our DFT code", "energy_above_hull_meV_per_atom": 36, "magnetic_order": "ferrimagnetic"}, "notes_on_the_results": {"notes": ["The remaining notes are on the crystal's structure and ground state.", "In its magnetic order, a distortion shifts atoms by up to 0.02 Å, which is averaged out in the structure that is given."]}, "run_times": {"this_property": ["Our DFT code, r²SCAN+rVV10 single point with Bader charges, 2 runs (9 atoms, 432 k-points, spin-polarised): 97 s to 7.2 min each on 16 vCPUs (AMD EPYC)."]}}